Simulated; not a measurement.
{"formula": "MnNi2", "space_group": "I4_1/amd", "property": "Bader charges", "method": {"name": "r²SCAN, with Bader's analysis of the density", "program": "our DFT code", "known_error": "In our tests on over 100 crystals, our DFT code's and VASP's mean charges of an element differed by 0.01 e in the median, and by about 0.3 e at most, in perchlorates, where our DFT code's match a calculation with all the electrons."}, "notes": ["Sites are numbered by element in the order of the structure's list, and are given only where an element's atoms differ by 0.05 e or more.", "A Bader charge is not an oxidation state: in a salt it's usually smaller, and in an alloy it also counts how the atoms share the space.", "Our own script averages the atoms' charges, and gives any maximum of the density on a bond between two like atoms of a non-metal or metalloid to those atoms.", "Electrons between the atoms, as in an electride, count as an atom's unless the density has a maximum there.", "The remaining notes are on the crystal's structure and ground state.", "r²SCAN can give a metal moments that are too large, or that the real one lacks, and can choose the wrong order.", "r²SCAN's large moments on Mn made several metals' volumes over 5% too large in our tests."], "caution": "The crystal's structure or ground state is in some doubt; see the notes after the results.", "values": {"mean_charges_e": {"Mn": 0.61, "Ni": -0.3}, "charges_of_unlike_sites_e": {"Ni1": -0.25, "Ni2": -0.36}, "mean_basin_volumes_Å3": {"Mn": 10.6, "Ni": 12.0}}, "structure": {"origin_choice": 2, "cell": {"a": 3.547, "c": 21.95}, "sites": [["Mn", "8e", 0, 0.25, 0.2954], ["Ni", "8e", 0, 0.25, 0.125], ["Ni", "8e", 0, 0.25, 0.793]], "relaxed_in": "r²SCAN", "starting_structure": "a calculated one from the Alexandria database"}, "ground_state": {"method": "r²SCAN", "program": "our DFT code", "energy_above_hull_meV_per_atom": 40, "magnetic_order": "ferromagnetic", "kind_of_order_is_decided_in_this_method": false}, "notes_on_the_results": {"notes": ["The remaining notes are on the crystal's structure and ground state.", "The magnetic order is undecided, since the lowest states are too close to rank with confidence."]}, "run_times": {"this_property": ["Our DFT code, r²SCAN single point with Bader charges (12 atoms, 675 k-points, spin-polarised): 36 s on 16 vCPUs (AMD EPYC)."]}}